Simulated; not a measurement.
{"material": "Al on InP(110)", "family": "semiconductors under one contact", "design": {"semiconductor": "InP", "face": "(110)", "contact": "Al"}, "name": "Al on InP(110)", "semiconductor": "InP", "semiconductor_face": "(110)", "contact": "Al", "contact_structure": "fcc", "contact_space_group": "Fm-3m", "spin": "none, so any magnetic order is left out", "terminating_element": null, "segregated_element": null, "method": "Periodic cells of alternating semiconductor and contact, each with two interfaces and its own orientation of the contact, which takes the strain. The learned potential PET-MAD chose each cell's endings and arrangement. Our DFT code then relaxed all but the semiconductor's middle in r²SCAN (PAW, 480 eV). A barrier joins r²SCAN's Fermi level to the bulk's HSE06 band edges through the electrostatic potential in that middle, with spin–orbit coupling in the valence edge. It and the interface energy are means of the cell's two interfaces. The interface energy is against the bulk semiconductor and the strained contact, whose strain energy is the learned potential's, at the chemical potentials given, and against the pure element for any added atoms. A relaxation has settled once its forces are under 0.12 eV/Å and the next step promises under 0.03 eV, or once they are under 0.35 eV/Å and two steps have gained under 0.03 eV.", "check_against_measurements": {"summary": "The calculated electron barriers were compared with 84 published values, for cleanly laid metals and a few silicides on 16 semiconductors, and their difference between two semiconductors under one contact was 0.42 eV off (root mean square), or 0.38 eV without two partly finished cases. Diamond, SiC, GaN and ZnO were then set aside, as their barriers had been 0.6 to 1.2 eV off in separate checks of changing the contact, and on the other eleven it was 0.30 eV off, against 0.58 eV for predicting none, with barriers that were 0.16 eV too low on average, and nearly 0.4 eV on ZnS, ZnTe and CdTe. The difference between two contacts on one III–V crystal was worse than predicting none, and so was that between two nitrides or other such compounds on Si or Ge. On Ge, counting a later comparison, six of the seven contacts that were calculated under 0.35 eV measure 0.49 to 0.60. The ordered alloys, InAs, GaSb, AlSb, AlP, BP, BAs, BeTe, CdSe, the polar faces of CdS, compound contacts on any of these but Si and Ge, hole barriers, interface energies and the effect of changing the face are unchecked.", "properties": {"electron barrier": {"bar": "missed, with an error in a change of 0.42 eV, against a bar of 0.40 and 1.50 for predicting no change, once two partly finished cases are counted", "least_change_taken_as_resolved": "0.45 eV"}}, "failed": {"a barrier's change between two contacts on one III–V crystal": "an error in a change of 0.22 eV, against a bar of 0.40 and 0.17 for predicting no change", "a barrier's change between two nitrides or other such compounds on Si or Ge": "an error in a change of 0.36 eV, against a bar of 0.40 and 0.26 for predicting no change"}}, "notes": ["every interface is clean and at 0 K; the search lets the outer 3 to 4 Å of each crystal mix, which for a reactive metal can take up most or all of the contact, as that may be only 11 Å thick", "the search is short and can miss the lowest arrangement, and the barriers have no image lowering or band bending", "the k-mesh is shifted to leave out the zone's centre, so states at a band's very edge aren't sampled; a negative barrier means that the Fermi level lies in the band, and its size is rough", "VASP supplied the band edges' small steps from the k-mesh to the true extrema, and the spin–orbit shift"], "caution": "Some of these results are doubtful; see the notes after them.", "electron_barrier_eV": 0.26, "hole_barrier_eV": 1.08, "hse06_band_gap_eV": 1.34, "interface_energy_J_per_m2": 0.41, "values_are": "means over the cells", "cells_without_a_result": 0, "barrier_standard_error_eV": 0.07, "barrier_standard_error_is": "from the 0.14 eV by which such a contact's cells usually scatter", "chemical_potentials_against_the_elements_eV": {"In": -0.38, "P": -0.38, "Al": 0.0}, "cells": [{"contact_face": "(100)", "contact_strains_percent": [4.5, -1.4], "area_angstrom2": 49.3, "formula": "Al38In22P28", "electron_barrier_eV": 0.18, "hole_barrier_eV": 1.16, "interface_energy_J_per_m2": 0.35, "rough_electron_barriers_at_the_semiconductors_upper_and_lower_faces_from_the_field_in_its_middle_eV": [0.29, 0.07], "k_mesh": [4, 4, 1], "largest_force_eV_per_angstrom": 0.079, "relaxation_settled": true, "thickest_mixed_layer_angstrom": 1.7, "contact_atoms": 38, "contact_atoms_over_3.6_angstrom_from_the_semiconductors": 25, "structure_from_the_learned_potential": {"lattice_angstrom": [[0.0, 5.904, 0.0], [-8.349, 0.0, 0.0], [0.247, -0.977, 39.608]], "species": ["Al", "Al", "Al", "Al", "Al", "Al", "Al", "Al", "Al", "Al", "P", "P", "Al", "P", "Al", "P", "In", "In", "P", "In", "P", "P", "In", "P", "P", "In", "In", "In", "In", "P", "P", "In", "In", "P", "P", "In", "In", "P", "P", "In", "In", "P", "P", "In", "In", "P", "P", "In", "In", "P", "P", "In", "P", "P", "In", "P", "In", "In", "P", "Al", "P", "P", "Al", "P", "Al", "Al", "Al", "Al", "Al", "Al", "Al", "Al", "Al", "Al", "Al", "Al", "Al", "Al", "Al", "Al", "Al", "Al", "Al", "Al", "Al", "Al", "Al", "Al"], "cartesian_positions_angstrom": [[-3.706, 0.662, -17.639], [-0.997, 3.807, -17.58], [-3.752, 3.696, -17.579], [-6.467, 0.991, -17.581], [-0.895, 0.677, -17.553], [-6.507, 3.909, -17.452], [-2.462, 2.088, -15.868], [-4.859, 5.196, -15.587], [-8.226, 2.457, -15.619], [-7.852, 5.338, -15.564], [-6.235, 1.28, -15.075], [-8.298, 4.155, -13.498], [-2.105, 2.932, -13.474], [-4.187, 4.252, -13.468], [-6.176, 2.893, -13.289], [-2.08, 1.493, -11.581], [-4.178, 5.907, -11.492], [0.017, 5.902, -11.494], [-6.251, 1.492, -11.418], [-2.077, 2.938, -9.418], [-0.002, 4.434, -9.405], [-4.15, 4.435, -9.403], [-6.251, 2.982, -9.329], [-2.082, 1.481, -7.328], [-6.256, 1.462, -7.297], [-0.005, 5.906, -7.294], [-4.161, 5.904, -7.294], [-2.087, 2.952, -5.218], [-6.262, 2.952, -5.218], [-4.174, 4.428, -5.218], [0.0, 4.428, -5.218], [0.0, 0.0, -3.131], [-4.174, 0.0, -3.131], [-2.087, 1.476, -3.131], [-6.262, 1.476, -3.131], [-6.262, 2.952, -1.044], [-2.087, 2.952, -1.044], [0.0, 4.428, -1.044], [-4.174, 4.428, -1.044], [-4.174, 0.0, 1.044], [0.0, 0.0, 1.044], [-6.262, 1.476, 1.044], [-2.087, 1.476, 1.044], [-2.087, 2.952, 3.131], [-6.262, 2.952, 3.131], [-4.174, 4.428, 3.131], [0.0, 4.428, 3.131], [0.0, 0.0, 5.218], [-4.174, 0.0, 5.218], [-2.087, 1.476, 5.218], [-6.262, 1.476, 5.218], [-2.094, 3.017, 7.232], [-8.317, 4.432, 7.314], [-4.215, 4.432, 7.314], [-6.267, 2.898, 7.368], [-2.097, 1.448, 9.223], [-4.189, 5.891, 9.425], [-0.008, 5.891, 9.424], [-6.272, 1.504, 9.597], [-2.103, 2.828, 11.085], [-4.101, 4.178, 11.364], [-0.106, 4.178, 11.362], [-6.28, 2.995, 11.512], [-2.103, 1.193, 12.847], [-3.752, 5.289, 13.514], [-0.448, 5.295, 13.51], [-6.276, 2.74, 14.155], [-6.276, 5.816, 14.143], [-3.486, 2.578, 14.322], [-0.717, 2.582, 14.32], [-7.668, 1.237, 16.141], [-4.883, 1.237, 16.142], [-2.096, 1.232, 16.242], [-7.655, 4.313, 16.071], [-4.895, 4.312, 16.07], [-2.101, 4.382, 15.852], [-6.279, 5.691, 18.15], [-3.506, 5.686, 18.114], [-0.694, 5.693, 18.119], [-6.275, 2.742, 18.03], [-3.479, 2.821, 18.034], [-0.706, 2.828, 18.038], [-4.902, 4.189, 20.049], [-2.106, 4.224, 20.051], [-7.648, 4.206, 20.079], [-4.862, 1.319, 20.076], [-2.086, 1.296, 20.034], [-7.682, 1.336, 20.096]]}, "structure_relaxed_in_r2scan": {"lattice_angstrom": [[0.0, 5.904, 0.0], [-8.349, 0.0, 0.0], [0.248, -1.01, 39.544]], "species": ["Al", "Al", "Al", "Al", "Al", "Al", "Al", "Al", "Al", "Al", "P", "P", "Al", "P", "Al", "P", "In", "In", "P", "In", "P", "P", "In", "P", "P", "In", "In", "In", "In", "P", "P", "In", "In", "P", "P", "In", "In", "P", "P", "In", "In", "P", "P", "In", "In", "P", "P", "In", "In", "P", "P", "In", "P", "P", "In", "P", "In", "In", "P", "Al", "P", "P", "Al", "P", "Al", "Al", "Al", "Al", "Al", "Al", "Al", "Al", "Al", "Al", "Al", "Al", "Al", "Al", "Al", "Al", "Al", "Al", "Al", "Al", "Al", "Al", "Al", "Al"], "cartesian_positions_angstrom": [[-3.673, 0.696, -17.646], [-1.036, 3.886, -17.569], [-3.782, 3.712, -17.588], [-6.463, 0.899, -17.525], [-0.908, 0.72, -17.608], [-6.515, 3.92, -17.488], [-2.42, 2.158, -15.886], [-4.797, 5.206, -15.601], [-8.11, 2.41, -15.799], [-7.945, 5.288, -15.581], [-6.281, 1.136, -14.975], [-8.31, 4.143, -13.49], [-2.102, 2.91, -13.464], [-4.196, 4.238, -13.47], [-6.195, 2.887, -13.305], [-2.092, 1.486, -11.561], [-4.192, 5.904, -11.512], [0.01, 5.898, -11.526], [-6.262, 1.496, -11.421], [-2.082, 2.937, -9.428], [-0.008, 4.441, -9.407], [-4.158, 4.439, -9.402], [-6.258, 2.982, -9.345], [-2.085, 1.485, -7.318], [-6.26, 1.468, -7.293], [-0.007, 5.904, -7.308], [-4.163, 5.904, -7.306], [-2.087, 2.952, -5.218], [-6.262, 2.952, -5.218], [-4.174, 4.428, -5.218], [0.0, 4.428, -5.218], [0.0, 0.0, -3.131], [-4.174, 0.0, -3.131], [-2.087, 1.476, -3.131], [-6.262, 1.476, -3.131], [-6.262, 2.952, -1.044], [-2.087, 2.952, -1.044], [0.0, 4.428, -1.044], [-4.174, 4.428, -1.044], [-4.174, 0.0, 1.044], [0.0, 0.0, 1.044], [-6.262, 1.476, 1.044], [-2.087, 1.476, 1.044], [-2.087, 2.952, 3.131], [-6.262, 2.952, 3.131], [-4.174, 4.428, 3.131], [0.0, 4.428, 3.131], [0.0, 0.0, 5.218], [-4.174, 0.0, 5.218], [-2.087, 1.476, 5.218], [-6.262, 1.476, 5.218], [-2.096, 3.028, 7.238], [-8.322, 4.449, 7.319], [-4.22, 4.448, 7.316], [-6.272, 2.906, 7.376], [-2.103, 1.474, 9.232], [-4.199, 5.918, 9.436], [-0.015, 5.908, 9.448], [-6.284, 1.533, 9.597], [-2.116, 2.875, 11.087], [-4.114, 4.221, 11.377], [-0.119, 4.232, 11.415], [-6.293, 3.041, 11.505], [-2.141, 1.203, 12.821], [-3.707, 5.25, 13.565], [-0.535, 5.268, 13.627], [-6.3, 2.668, 14.139], [-6.28, 5.749, 14.192], [-3.464, 2.565, 14.341], [-0.699, 2.51, 14.301], [-7.661, 1.216, 16.136], [-4.876, 1.226, 16.146], [-2.074, 1.177, 16.2], [-7.652, 4.276, 16.084], [-4.86, 4.297, 16.065], [-2.067, 4.339, 15.889], [-6.272, 5.684, 18.14], [-3.475, 5.718, 18.094], [-0.695, 5.733, 18.105], [-6.264, 2.743, 18.041], [-3.452, 2.777, 18.026], [-0.704, 2.766, 18.038], [-4.881, 4.199, 19.989], [-2.088, 4.214, 19.96], [-7.635, 4.2, 20.006], [-4.884, 1.286, 20.074], [-2.074, 1.318, 20.01], [-7.659, 1.311, 20.084]]}}, {"contact_face": "(110)", "contact_strains_percent": [4.5, 4.5], "area_angstrom2": 49.3, "formula": "Al39In22P28", "electron_barrier_eV": 0.32, "hole_barrier_eV": 1.02, "interface_energy_J_per_m2": 0.27, "k_mesh": [4, 4, 1], "largest_force_eV_per_angstrom": 0.113, "relaxation_settled": true, "thickest_mixed_layer_angstrom": 2.0, "contact_atoms": 39, "contact_atoms_over_3.6_angstrom_from_the_semiconductors": 25, "structure_from_the_learned_potential": {"lattice_angstrom": [[4.174, 5.904, 0.0], [-4.174, 5.904, 0.0], [-2.787, -0.585, 40.175]], "species": ["Al", "Al", "Al", "Al", "Al", "Al", "Al", "Al", "Al", "P", "Al", "P", "P", "Al", "P", "In", "In", "P", "In", "P", "P", "In", "P", "In", "In", "P", "In", "In", "P", "P", "In", "In", "P", "P", "In", "In", "P", "P", "In", "In", "P", "P", "In", "In", "P", "P", "In", "In", "P", "P", "In", "P", "P", "In", "In", "P", "In", "P", "Al", "P", "P", "Al", "P", "Al", "Al", "Al", "Al", "Al", "Al", "Al", "Al", "Al", "Al", "Al", "Al", "Al", "Al", "Al", "Al", "Al", "Al", "Al", "Al", "Al", "Al", "Al", "Al", "Al", "Al"], "cartesian_positions_angstrom": [[0.099, 3.861, -17.595], [0.126, 6.945, -17.464], [0.311, 1.1, -17.388], [0.381, 9.831, -17.413], [-1.87, 8.922, -16.35], [-1.725, 5.101, -16.088], [2.227, 7.849, -16.027], [1.024, 5.279, -15.489], [3.694, 5.439, -15.312], [-2.623, 7.053, -15.039], [2.11, 8.876, -13.6], [0.048, 4.303, -13.473], [-0.082, 10.014, -13.372], [1.992, 2.821, -13.292], [2.128, 7.465, -11.629], [0.054, 5.949, -11.493], [4.135, 5.86, -11.463], [-2.108, 7.328, -11.408], [-2.066, 2.97, -9.444], [0.025, 4.453, -9.409], [-0.006, 10.315, -9.367], [2.083, 2.944, -9.341], [2.096, 7.397, -7.342], [0.013, 5.91, -7.298], [4.168, 5.906, -7.29], [-2.087, 7.361, -7.283], [-2.087, 8.855, -5.218], [-2.087, 2.952, -5.218], [0.0, 10.331, -5.218], [0.0, 4.428, -5.218], [-4.174, 5.904, -3.131], [0.0, 5.904, -3.131], [-2.087, 7.38, -3.131], [2.087, 7.38, -3.131], [-2.087, 8.855, -1.044], [-2.087, 2.952, -1.044], [0.0, 10.331, -1.044], [0.0, 4.428, -1.044], [-4.174, 5.904, 1.044], [0.0, 5.904, 1.044], [-2.087, 7.38, 1.044], [2.087, 7.38, 1.044], [-2.087, 8.855, 3.131], [-2.087, 2.952, 3.131], [0.0, 10.331, 3.131], [0.0, 4.428, 3.131], [-4.174, 5.904, 5.218], [0.0, 5.904, 5.218], [-2.087, 7.38, 5.218], [2.087, 7.38, 5.218], [-2.095, 8.843, 7.3], [-0.018, 10.328, 7.299], [0.006, 4.429, 7.31], [2.081, 8.86, 7.311], [4.112, 5.91, 9.379], [-2.106, 7.317, 9.381], [0.033, 5.892, 9.41], [2.078, 7.454, 9.474], [-2.063, 8.731, 11.251], [-0.047, 10.054, 11.254], [0.058, 4.202, 11.362], [-2.066, 2.959, 11.43], [-1.545, 7.416, 13.234], [3.234, 4.956, 13.289], [0.346, 5.498, 13.37], [2.309, 7.365, 13.548], [-2.522, 3.76, 14.554], [-3.255, 6.373, 14.465], [1.58, 3.306, 14.626], [-0.021, 7.652, 15.305], [-0.491, 4.94, 15.883], [-0.646, 2.064, 15.898], [-0.607, 10.481, 15.97], [1.503, 3.356, 17.308], [1.605, 6.312, 17.211], [1.528, 9.305, 17.263], [-2.634, 6.358, 17.147], [-0.536, 4.843, 18.641], [-0.545, 7.779, 18.492], [-0.516, 10.758, 18.635], [-0.528, 1.867, 18.584], [-2.595, 6.324, 19.962], [1.593, 3.378, 20.037], [1.531, 6.317, 19.972], [1.555, 9.282, 19.932], [-0.522, 1.882, 21.246], [-0.504, 4.819, 21.438], [-0.519, 7.705, 21.332], [-0.525, 10.799, 21.341]]}, "structure_relaxed_in_r2scan": {"lattice_angstrom": [[4.174, 5.904, 0.0], [-4.174, 5.904, 0.0], [-2.768, -0.615, 40.003]], "species": ["Al", "Al", "Al", "Al", "Al", "Al", "Al", "Al", "Al", "P", "Al", "P", "P", "Al", "P", "In", "In", "P", "In", "P", "P", "In", "P", "In", "In", "P", "In", "In", "P", "P", "In", "In", "P", "P", "In", "In", "P", "P", "In", "In", "P", "P", "In", "In", "P", "P", "In", "In", "P", "P", "In", "P", "P", "In", "In", "P", "In", "P", "Al", "P", "P", "Al", "P", "Al", "Al", "Al", "Al", "Al", "Al", "Al", "Al", "Al", "Al", "Al", "Al", "Al", "Al", "Al", "Al", "Al", "Al", "Al", "Al", "Al", "Al", "Al", "Al", "Al", "Al"], "cartesian_positions_angstrom": [[0.058, 3.819, -17.55], [0.095, 6.982, -17.486], [0.325, 1.068, -17.371], [0.39, 9.83, -17.43], [-1.877, 8.933, -16.348], [-1.761, 5.218, -16.137], [2.241, 7.739, -16.022], [0.987, 5.264, -15.499], [3.668, 5.344, -15.35], [-2.639, 7.112, -15.02], [2.121, 8.867, -13.606], [0.061, 4.28, -13.471], [-0.054, 10.01, -13.382], [2.014, 2.838, -13.276], [2.136, 7.458, -11.64], [0.063, 5.941, -11.508], [4.15, 5.86, -11.487], [-2.093, 7.331, -11.408], [-2.064, 2.961, -9.468], [0.027, 4.455, -9.411], [-0.001, 10.324, -9.376], [2.089, 2.94, -9.351], [2.097, 7.405, -7.342], [0.016, 5.904, -7.309], [4.17, 5.901, -7.301], [-2.084, 7.367, -7.28], [-2.087, 8.855, -5.218], [-2.087, 2.952, -5.218], [0.0, 10.331, -5.218], [0.0, 4.428, -5.218], [-4.174, 5.904, -3.131], [0.0, 5.904, -3.131], [-2.087, 7.38, -3.131], [2.087, 7.38, -3.131], [-2.087, 8.855, -1.044], [-2.087, 2.952, -1.044], [0.0, 10.331, -1.044], [0.0, 4.428, -1.044], [-4.174, 5.904, 1.044], [0.0, 5.904, 1.044], [-2.087, 7.38, 1.044], [2.087, 7.38, 1.044], [-2.087, 8.855, 3.131], [-2.087, 2.952, 3.131], [0.0, 10.331, 3.131], [0.0, 4.428, 3.131], [-4.174, 5.904, 5.218], [0.0, 5.904, 5.218], [-2.087, 7.38, 5.218], [2.087, 7.38, 5.218], [-2.097, 8.836, 7.318], [-0.019, 10.334, 7.304], [0.0, 4.433, 7.31], [2.078, 8.85, 7.334], [4.105, 5.903, 9.4], [-2.113, 7.323, 9.401], [0.021, 5.878, 9.428], [2.064, 7.447, 9.497], [-2.072, 8.737, 11.278], [-0.051, 10.048, 11.277], [0.045, 4.198, 11.39], [-2.066, 2.936, 11.466], [-1.563, 7.413, 13.256], [3.258, 4.949, 13.317], [0.267, 5.506, 13.398], [2.239, 7.332, 13.651], [-2.553, 3.737, 14.602], [-3.228, 6.371, 14.506], [1.585, 3.337, 14.625], [-0.171, 7.671, 15.474], [-0.484, 4.93, 15.883], [-0.594, 2.086, 15.908], [-0.585, 10.502, 15.996], [1.539, 3.352, 17.273], [1.655, 6.326, 17.137], [1.6, 9.347, 17.271], [-2.578, 6.37, 17.123], [-0.519, 4.85, 18.607], [-0.52, 7.814, 18.446], [-0.503, 10.745, 18.611], [-0.502, 1.87, 18.533], [-2.595, 6.335, 19.842], [1.61, 3.362, 19.927], [1.571, 6.341, 19.861], [1.558, 9.272, 19.882], [-0.528, 1.877, 21.12], [-0.508, 4.808, 21.382], [-0.524, 7.686, 21.23], [-0.501, 10.786, 21.233]]}}, {"contact_face": "(111)", "contact_strains_percent": [1.9, -4.4], "area_angstrom2": 73.9, "formula": "Al66In30P37", "electron_barrier_eV": 0.23, "hole_barrier_eV": 1.11, "interface_energy_J_per_m2": 0.52, "rough_electron_barriers_at_the_semiconductors_upper_and_lower_faces_from_the_field_in_its_middle_eV": [0.12, 0.34], "k_mesh": [4, 4, 1], "largest_force_eV_per_angstrom": 0.061, "relaxation_settled": true, "thickest_mixed_layer_angstrom": 1.8, "contact_atoms": 66, "contact_atoms_over_3.6_angstrom_from_the_semiconductors": 44, "structure_from_the_learned_potential": {"lattice_angstrom": [[4.174, 5.904, 0.0], [-8.349, 5.904, 0.0], [-1.582, -1.286, 38.481]], "species": ["Al", "Al", "Al", "Al", "Al", "Al", "Al", "Al", "Al", "Al", "Al", "Al", "Al", "Al", "Al", "Al", "Al", "Al", "P", "Al", "Al", "P", "P", "Al", "Al", "P", "In", "In", "P", "P", "In", "P", "P", "In", "P", "In", "In", "In", "In", "In", "P", "P", "P", "In", "In", "In", "P", "P", "P", "In", "In", "In", "P", "P", "P", "In", "In", "In", "P", "P", "P", "In", "In", "In", "P", "P", "P", "In", "In", "In", "P", "P", "P", "P", "In", "In", "In", "P", "P", "In", "P", "In", "In", "P", "P", "P", "Al", "Al", "P", "P", "Al", "P", "Al", "Al", "Al", "Al", "Al", "Al", "Al", "Al", "Al", "Al", "Al", "Al", "Al", "Al", "Al", "Al", "Al", "Al", "Al", "Al", "Al", "Al", "Al", "Al", "Al", "Al", "Al", "Al", "Al", "Al", "Al", "Al", "Al", "Al", "Al", "Al", "Al", "Al", "Al", "Al", "Al"], "cartesian_positions_angstrom": [[-5.63, 4.277, -15.859], [-6.084, 6.974, -15.819], [-3.724, 8.555, -15.809], [2.005, 3.79, -15.793], [-2.974, 3.205, -15.765], [-4.12, 11.265, -15.774], [1.587, 6.45, -15.82], [-3.31, 5.882, -15.724], [-0.359, 2.131, -15.695], [-1.071, 7.501, -15.722], [-0.659, 4.87, -15.458], [-4.57, 7.081, -13.589], [-4.142, 4.343, -13.55], [1.211, 2.621, -13.488], [-4.73, 9.803, -13.484], [-6.757, 5.437, -13.503], [-2.148, 8.574, -13.431], [-1.992, 2.729, -13.298], [-0.316, 4.406, -13.104], [-6.25, 7.082, -11.484], [3.943, 5.642, -11.468], [2.037, 7.136, -11.444], [-1.974, 7.254, -11.395], [-3.88, 5.791, -11.317], [-0.022, 5.887, -11.3], [-4.202, 10.334, -9.432], [2.065, 2.909, -9.43], [-2.049, 2.895, -9.42], [-0.001, 4.453, -9.41], [-4.121, 4.423, -9.408], [-2.087, 8.886, -9.415], [-2.078, 7.404, -7.322], [2.096, 7.366, -7.308], [-4.167, 11.799, -7.304], [-6.259, 7.375, -7.302], [-0.005, 5.904, -7.293], [-4.16, 5.917, -7.293], [-2.087, 8.855, -5.218], [-6.262, 8.855, -5.218], [-2.087, 2.952, -5.218], [-4.174, 4.428, -5.218], [-4.174, 10.331, -5.218], [0.0, 4.428, -5.218], [-4.174, 5.904, -3.131], [-4.174, 11.807, -3.131], [0.0, 5.904, -3.131], [-2.087, 7.38, -3.131], [-6.262, 7.38, -3.131], [2.087, 7.38, -3.131], [-2.087, 8.855, -1.044], [-6.262, 8.855, -1.044], [-2.087, 2.952, -1.044], [-4.174, 4.428, -1.044], [-4.174, 10.331, -1.044], [0.0, 4.428, -1.044], [-4.174, 5.904, 1.044], [-8.349, 5.904, 1.044], [0.0, 5.904, 1.044], [-2.087, 7.38, 1.044], [-6.262, 7.38, 1.044], [2.087, 7.38, 1.044], [-2.087, 8.855, 3.131], [-6.262, 8.855, 3.131], [-2.087, 2.952, 3.131], [-4.174, 4.428, 3.131], [-4.174, 10.331, 3.131], [0.0, 4.428, 3.131], [-4.174, 5.904, 5.218], [-8.349, 5.904, 5.218], [0.0, 5.904, 5.218], [-2.087, 7.38, 5.218], [-6.262, 7.38, 5.218], [2.087, 7.38, 5.218], [-0.005, 4.373, 7.251], [-2.125, 2.972, 7.263], [-2.064, 8.883, 7.299], [-6.261, 8.805, 7.327], [-4.169, 4.478, 7.33], [-4.181, 10.309, 7.343], [-0.053, 5.871, 9.29], [2.019, 7.34, 9.302], [4.114, 5.893, 9.418], [-4.1, 5.924, 9.456], [-2.048, 7.463, 9.461], [-6.253, 7.312, 9.46], [-0.163, 4.029, 11.102], [1.898, 2.873, 11.303], [-2.11, 2.636, 11.317], [-3.908, 4.193, 11.36], [3.327, 4.752, 11.613], [-1.694, 8.429, 11.632], [-3.862, 7.511, 12.789], [-2.669, 5.498, 13.172], [2.308, 6.353, 13.126], [-3.484, 9.866, 13.203], [-0.116, 4.988, 13.292], [-0.05, 2.34, 13.297], [-6.13, 6.975, 13.391], [-5.162, 4.452, 13.461], [-0.104, 7.606, 13.488], [-3.765, 7.45, 15.281], [-0.367, 0.922, 15.577], [1.546, 5.271, 15.589], [-0.722, 3.64, 15.607], [-3.435, 4.749, 15.686], [-6.42, 8.487, 15.683], [-1.494, 8.974, 15.722], [-1.136, 6.312, 15.701], [-4.153, 10.087, 15.744], [-2.962, 2.085, 15.746], [-6.034, 5.777, 15.792], [-2.731, 6.205, 18.016], [-3.104, 8.866, 18.022], [2.578, 4.051, 18.014], [-0.055, 5.117, 17.999], [-4.979, 4.572, 18.067], [-7.659, 5.655, 18.045], [2.236, 6.725, 17.99], [-0.43, 7.796, 18.01], [-5.359, 7.271, 17.976], [0.304, 2.425, 17.974], [-2.323, 3.516, 18.05], [-2.039, 7.631, 20.364], [-2.405, 10.334, 20.383], [3.25, 5.52, 20.35], [0.611, 6.56, 20.348], [-4.307, 6.03, 20.385], [-6.97, 7.121, 20.342], [-1.321, 2.282, 20.435], [-3.939, 3.335, 20.394], [-4.722, 8.738, 20.338], [0.975, 3.881, 20.307], [-1.685, 4.953, 20.364]]}, "structure_relaxed_in_r2scan": {"lattice_angstrom": [[4.174, 5.904, 0.0], [-8.349, 5.904, 0.0], [-1.657, -1.353, 38.468]], "species": ["Al", "Al", "Al", "Al", "Al", "Al", "Al", "Al", "Al", "Al", "Al", "Al", "Al", "Al", "Al", "Al", "Al", "Al", "P", "Al", "Al", "P", "P", "Al", "Al", "P", "In", "In", "P", "P", "In", "P", "P", "In", "P", "In", "In", "In", "In", "In", "P", "P", "P", "In", "In", "In", "P", "P", "P", "In", "In", "In", "P", "P", "P", "In", "In", "In", "P", "P", "P", "In", "In", "In", "P", "P", "P", "In", "In", "In", "P", "P", "P", "P", "In", "In", "In", "P", "P", "In", "P", "In", "In", "P", "P", "P", "Al", "Al", "P", "P", "Al", "P", "Al", "Al", "Al", "Al", "Al", "Al", "Al", "Al", "Al", "Al", "Al", "Al", "Al", "Al", "Al", "Al", "Al", "Al", "Al", "Al", "Al", "Al", "Al", "Al", "Al", "Al", "Al", "Al", "Al", "Al", "Al", "Al", "Al", "Al", "Al", "Al", "Al", "Al", "Al", "Al", "Al"], "cartesian_positions_angstrom": [[-5.646, 4.251, -15.843], [-6.071, 6.956, -15.82], [-3.73, 8.542, -15.799], [2.006, 3.746, -15.816], [-2.984, 3.157, -15.727], [-4.136, 11.25, -15.774], [1.589, 6.412, -15.834], [-3.314, 5.862, -15.732], [-0.374, 2.091, -15.732], [-1.094, 7.471, -15.704], [-0.67, 4.814, -15.468], [-4.59, 7.066, -13.617], [-4.136, 4.334, -13.56], [1.22, 2.626, -13.521], [-4.728, 9.783, -13.498], [-6.784, 5.45, -13.523], [-2.193, 8.566, -13.42], [-1.979, 2.712, -13.283], [-0.324, 4.386, -13.091], [-6.248, 7.094, -11.491], [3.962, 5.643, -11.441], [2.05, 7.129, -11.431], [-1.968, 7.265, -11.381], [-3.877, 5.798, -11.331], [-0.016, 5.89, -11.303], [-4.217, 10.326, -9.419], [2.05, 2.901, -9.432], [-2.051, 2.902, -9.429], [-0.005, 4.464, -9.41], [-4.121, 4.438, -9.417], [-2.086, 8.902, -9.418], [-2.079, 7.418, -7.315], [2.092, 7.377, -7.302], [-4.17, 11.802, -7.314], [-6.263, 7.379, -7.288], [-0.008, 5.909, -7.305], [-4.158, 5.921, -7.308], [-2.087, 8.855, -5.218], [-6.262, 8.855, -5.218], [-2.087, 2.952, -5.218], [-4.174, 4.428, -5.218], [-4.174, 10.331, -5.218], [0.0, 4.428, -5.218], [-4.174, 5.904, -3.131], [-4.174, 11.807, -3.131], [0.0, 5.904, -3.131], [-2.087, 7.38, -3.131], [-6.262, 7.38, -3.131], [2.087, 7.38, -3.131], [-2.087, 8.855, -1.044], [-6.262, 8.855, -1.044], [-2.087, 2.952, -1.044], [-4.174, 4.428, -1.044], [-4.174, 10.331, -1.044], [0.0, 4.428, -1.044], [-4.174, 5.904, 1.044], [-8.349, 5.904, 1.044], [0.0, 5.904, 1.044], [-2.087, 7.38, 1.044], [-6.262, 7.38, 1.044], [2.087, 7.38, 1.044], [-2.087, 8.855, 3.131], [-6.262, 8.855, 3.131], [-2.087, 2.952, 3.131], [-4.174, 4.428, 3.131], [-4.174, 10.331, 3.131], [0.0, 4.428, 3.131], [-4.174, 5.904, 5.218], [-8.349, 5.904, 5.218], [0.0, 5.904, 5.218], [-2.087, 7.38, 5.218], [-6.262, 7.38, 5.218], [2.087, 7.38, 5.218], [0.006, 4.385, 7.257], [-2.109, 2.968, 7.279], [-2.052, 8.884, 7.307], [-6.251, 8.806, 7.338], [-4.156, 4.481, 7.317], [-4.17, 10.315, 7.338], [-0.022, 5.868, 9.321], [2.056, 7.337, 9.308], [4.14, 5.872, 9.449], [-4.077, 5.935, 9.442], [-2.021, 7.474, 9.463], [-6.236, 7.322, 9.461], [-0.104, 4.028, 11.156], [1.969, 2.871, 11.322], [-2.054, 2.649, 11.307], [-3.833, 4.214, 11.339], [3.336, 4.796, 11.673], [-1.7, 8.5, 11.587], [-3.877, 7.535, 12.783], [-2.658, 5.56, 13.14], [2.262, 6.431, 13.134], [-3.438, 9.871, 13.206], [-0.106, 4.998, 13.347], [-0.017, 2.346, 13.318], [-6.125, 6.947, 13.371], [-5.118, 4.454, 13.423], [-0.187, 7.612, 13.497], [-3.818, 7.44, 15.271], [-0.396, 0.894, 15.569], [1.52, 5.25, 15.624], [-0.756, 3.638, 15.626], [-3.422, 4.729, 15.66], [-6.436, 8.478, 15.65], [-1.516, 8.976, 15.693], [-1.14, 6.306, 15.721], [-4.184, 10.061, 15.759], [-2.974, 2.053, 15.727], [-6.059, 5.762, 15.783], [-2.761, 6.201, 18.014], [-3.112, 8.847, 17.995], [2.579, 4.044, 18.022], [-0.077, 5.132, 18.016], [-5.0, 4.579, 18.05], [-7.669, 5.654, 18.03], [2.225, 6.742, 18.003], [-0.451, 7.808, 18.006], [-5.374, 7.267, 17.957], [0.291, 2.428, 17.98], [-2.345, 3.536, 18.023], [-2.055, 7.628, 20.338], [-2.424, 10.325, 20.35], [3.252, 5.519, 20.35], [0.583, 6.572, 20.333], [-4.313, 6.032, 20.375], [-6.981, 7.118, 20.319], [-1.321, 2.29, 20.393], [-3.94, 3.34, 20.372], [-4.726, 8.742, 20.302], [0.961, 3.894, 20.291], [-1.701, 4.958, 20.346]]}}, {"contact_face": "(110)", "contact_strains_percent": [4.5, 4.5], "area_angstrom2": 73.9, "formula": "Al59In30P36", "electron_barrier_eV": 0.3, "hole_barrier_eV": 1.04, "interface_energy_J_per_m2": 0.5, "rough_electron_barriers_at_the_semiconductors_upper_and_lower_faces_from_the_field_in_its_middle_eV": [0.4, 0.2], "k_mesh": [4, 4, 1], "largest_force_eV_per_angstrom": 0.048, "relaxation_settled": true, "thickest_mixed_layer_angstrom": 1.9, "contact_atoms": 59, "contact_atoms_over_3.6_angstrom_from_the_semiconductors": 39, "structure_from_the_learned_potential": {"lattice_angstrom": [[4.174, 5.904, 0.0], [-8.349, 5.904, 0.0], [2.611, -4.361, 37.303]], "species": ["Al", "Al", "Al", "Al", "Al", "Al", "Al", "Al", "Al", "Al", "Al", "Al", "Al", "Al", "Al", "P", "P", "Al", "P", "Al", "P", "In", "P", "In", "P", "In", "P", "In", "P", "In", "In", "P", "In", "In", "In", "P", "P", "P", "In", "In", "In", "P", "P", "P", "In", "In", "In", "P", "P", "P", "In", "In", "In", "P", "P", "P", "In", "In", "In", "P", "P", "P", "In", "In", "In", "P", "P", "P", "In", "In", "P", "In", "P", "P", "In", "P", "P", "P", "In", "In", "Al", "P", "P", "Al", "Al", "Al", "Al", "Al", "P", "Al", "Al", "Al", "Al", "Al", "Al", "Al", "Al", "Al", "Al", "Al", "Al", "Al", "Al", "Al", "Al", "Al", "Al", "Al", "Al", "Al", "Al", "Al", "Al", "Al", "Al", "Al", "Al", "Al", "Al", "Al", "Al", "Al", "Al", "Al", "Al"], "cartesian_positions_angstrom": [[-6.158, 7.269, -15.171], [0.708, 5.492, -15.182], [-3.454, 8.177, -15.087], [-2.176, 4.331, -15.12], [3.532, 6.284, -15.08], [-0.624, 9.019, -14.96], [-4.275, 5.589, -13.815], [2.44, 3.902, -13.752], [-2.794, 10.712, -13.722], [-2.466, 1.937, -13.708], [-1.436, 6.668, -13.708], [-0.297, 3.875, -13.297], [0.967, 1.517, -12.855], [-3.663, 8.507, -12.484], [3.635, 5.436, -11.784], [1.84, 7.047, -11.435], [-5.561, 7.585, -11.333], [-0.072, 5.656, -11.331], [-2.017, 7.125, -11.275], [-4.03, 5.782, -11.246], [-4.132, 10.51, -9.534], [-2.097, 2.796, -9.442], [-4.122, 4.369, -9.379], [-2.102, 8.923, -9.379], [-0.033, 4.328, -9.374], [-6.158, 8.955, -9.281], [-2.089, 7.398, -7.323], [-8.329, 5.927, -7.312], [2.069, 7.333, -7.297], [-0.032, 5.872, -7.31], [-4.151, 5.899, -7.296], [-6.228, 7.382, -7.287], [-2.087, 8.855, -5.218], [-6.262, 8.855, -5.218], [-2.087, 2.952, -5.218], [-4.174, 4.428, -5.218], [-4.174, 10.331, -5.218], [0.0, 4.428, -5.218], [-4.174, 5.904, -3.131], [-4.174, 11.807, -3.131], [0.0, 5.904, -3.131], [-2.087, 7.38, -3.131], [-6.262, 7.38, -3.131], [2.087, 7.38, -3.131], [-2.087, 8.855, -1.044], [-6.262, 8.855, -1.044], [-2.087, 2.952, -1.044], [-4.174, 4.428, -1.044], [-4.174, 10.331, -1.044], [0.0, 4.428, -1.044], [-4.174, 5.904, 1.044], [-8.349, 5.904, 1.044], [0.0, 5.904, 1.044], [-2.087, 7.38, 1.044], [-6.262, 7.38, 1.044], [2.087, 7.38, 1.044], [-2.087, 8.855, 3.131], [-6.262, 8.855, 3.131], [-2.087, 2.952, 3.131], [-4.174, 4.428, 3.131], [-4.174, 10.331, 3.131], [0.0, 4.428, 3.131], [-4.174, 5.904, 5.218], [-8.349, 5.904, 5.218], [0.0, 5.904, 5.218], [-2.087, 7.38, 5.218], [-6.262, 7.38, 5.218], [2.087, 7.38, 5.218], [-2.062, 2.955, 7.284], [-2.112, 8.872, 7.295], [-4.169, 4.408, 7.295], [-6.282, 8.849, 7.311], [0.006, 4.45, 7.328], [-4.201, 10.34, 7.32], [-4.188, 5.904, 9.361], [-2.08, 1.504, 9.397], [-2.09, 7.39, 9.396], [-6.288, 7.359, 9.416], [-0.013, 5.902, 9.466], [-4.187, 11.731, 9.482], [-2.202, 3.035, 11.226], [-4.065, 9.905, 11.37], [-4.26, 4.277, 11.415], [-1.998, 8.663, 11.406], [-6.128, 8.629, 11.422], [0.116, 4.238, 11.638], [-0.423, 6.562, 12.729], [2.232, 7.107, 13.024], [-6.492, 7.001, 13.161], [-4.507, 5.728, 13.356], [-4.085, 11.248, 13.335], [-1.122, 3.795, 13.975], [1.514, 4.727, 14.008], [-2.528, 7.672, 13.985], [-3.803, 2.974, 14.014], [1.223, 2.244, 15.203], [-4.483, 9.324, 15.277], [-5.856, 4.236, 15.339], [-0.258, 6.359, 15.402], [-2.926, 5.292, 15.418], [-1.517, 1.449, 15.556], [-7.835, 5.797, 16.617], [-3.701, 2.85, 16.746], [1.862, 4.862, 16.762], [-5.069, 6.785, 16.634], [-2.337, 7.783, 16.733], [-0.842, 3.887, 16.759], [-4.364, 9.282, 18.04], [-0.212, 6.336, 18.125], [1.218, 2.405, 18.033], [-5.749, 4.343, 18.114], [-2.975, 5.32, 18.128], [-1.59, 1.397, 18.178], [-5.047, 6.815, 19.394], [-0.902, 3.872, 19.496], [-7.812, 5.837, 19.397], [-2.261, 7.808, 19.487], [-3.693, 2.88, 19.455], [1.898, 4.843, 19.539], [-5.745, 4.418, 20.935], [-1.585, 1.391, 20.831], [-4.301, 9.344, 20.768], [-2.961, 5.381, 20.854], [-0.188, 6.281, 20.871], [1.195, 2.378, 20.761]]}, "structure_relaxed_in_r2scan": {"lattice_angstrom": [[4.174, 5.904, 0.0], [-8.349, 5.904, 0.0], [2.576, -4.421, 37.286]], "species": ["Al", "Al", "Al", "Al", "Al", "Al", "Al", "Al", "Al", "Al", "Al", "Al", "Al", "Al", "Al", "P", "P", "Al", "P", "Al", "P", "In", "P", "In", "P", "In", "P", "In", "P", "In", "In", "P", "In", "In", "In", "P", "P", "P", "In", "In", "In", "P", "P", "P", "In", "In", "In", "P", "P", "P", "In", "In", "In", "P", "P", "P", "In", "In", "In", "P", "P", "P", "In", "In", "In", "P", "P", "P", "In", "In", "P", "In", "P", "P", "In", "P", "P", "P", "In", "In", "Al", "P", "P", "Al", "Al", "Al", "Al", "Al", "P", "Al", "Al", "Al", "Al", "Al", "Al", "Al", "Al", "Al", "Al", "Al", "Al", "Al", "Al", "Al", "Al", "Al", "Al", "Al", "Al", "Al", "Al", "Al", "Al", "Al", "Al", "Al", "Al", "Al", "Al", "Al", "Al", "Al", "Al", "Al", "Al"], "cartesian_positions_angstrom": [[-6.173, 7.227, -15.154], [0.704, 5.492, -15.178], [-3.486, 8.227, -15.061], [-2.162, 4.349, -15.148], [3.504, 6.279, -15.027], [-0.652, 9.076, -14.98], [-4.211, 5.633, -13.822], [2.465, 3.875, -13.78], [-2.763, 10.688, -13.717], [-2.574, 1.969, -13.692], [-1.435, 6.707, -13.736], [-0.288, 3.828, -13.314], [0.978, 1.496, -12.856], [-3.688, 8.513, -12.447], [3.638, 5.429, -11.804], [1.835, 7.03, -11.443], [-5.572, 7.546, -11.318], [-0.076, 5.644, -11.341], [-2.017, 7.128, -11.261], [-4.005, 5.785, -11.226], [-4.141, 10.51, -9.544], [-2.096, 2.772, -9.451], [-4.119, 4.357, -9.384], [-2.108, 8.924, -9.374], [-0.037, 4.317, -9.388], [-6.158, 8.943, -9.285], [-2.092, 7.398, -7.316], [-8.336, 5.923, -7.324], [2.063, 7.332, -7.289], [-0.034, 5.863, -7.329], [-4.154, 5.892, -7.311], [-6.233, 7.38, -7.279], [-2.087, 8.855, -5.218], [-6.262, 8.855, -5.218], [-2.087, 2.952, -5.218], [-4.174, 4.428, -5.218], [-4.174, 10.331, -5.218], [0.0, 4.428, -5.218], [-4.174, 5.904, -3.131], [-4.174, 11.807, -3.131], [0.0, 5.904, -3.131], [-2.087, 7.38, -3.131], [-6.262, 7.38, -3.131], [2.087, 7.38, -3.131], [-2.087, 8.855, -1.044], [-6.262, 8.855, -1.044], [-2.087, 2.952, -1.044], [-4.174, 4.428, -1.044], [-4.174, 10.331, -1.044], [0.0, 4.428, -1.044], [-4.174, 5.904, 1.044], [-8.349, 5.904, 1.044], [0.0, 5.904, 1.044], [-2.087, 7.38, 1.044], [-6.262, 7.38, 1.044], [2.087, 7.38, 1.044], [-2.087, 8.855, 3.131], [-6.262, 8.855, 3.131], [-2.087, 2.952, 3.131], [-4.174, 4.428, 3.131], [-4.174, 10.331, 3.131], [0.0, 4.428, 3.131], [-4.174, 5.904, 5.218], [-8.349, 5.904, 5.218], [0.0, 5.904, 5.218], [-2.087, 7.38, 5.218], [-6.262, 7.38, 5.218], [2.087, 7.38, 5.218], [-2.056, 2.939, 7.309], [-2.101, 8.87, 7.307], [-4.159, 4.41, 7.286], [-6.273, 8.856, 7.311], [0.006, 4.447, 7.306], [-4.191, 10.352, 7.322], [-4.174, 5.918, 9.338], [-2.082, 1.522, 9.455], [-2.071, 7.39, 9.398], [-6.27, 7.369, 9.404], [0.002, 5.882, 9.452], [-4.178, 11.748, 9.488], [-2.199, 3.092, 11.26], [-4.055, 9.944, 11.39], [-4.259, 4.315, 11.374], [-1.995, 8.711, 11.366], [-6.099, 8.634, 11.403], [0.147, 4.254, 11.627], [-0.446, 6.532, 12.788], [2.216, 7.062, 12.988], [-6.468, 7.026, 13.172], [-4.482, 5.737, 13.328], [-4.046, 11.255, 13.391], [-1.082, 3.799, 13.995], [1.549, 4.735, 14.05], [-2.489, 7.699, 14.013], [-3.741, 2.918, 14.076], [1.217, 2.266, 15.209], [-4.449, 9.328, 15.274], [-5.802, 4.275, 15.345], [-0.272, 6.363, 15.413], [-2.933, 5.278, 15.411], [-1.514, 1.447, 15.516], [-7.841, 5.793, 16.61], [-3.682, 2.886, 16.771], [1.863, 4.858, 16.793], [-5.055, 6.802, 16.621], [-2.347, 7.78, 16.762], [-0.852, 3.885, 16.769], [-4.371, 9.304, 18.051], [-0.214, 6.335, 18.132], [1.218, 2.395, 18.023], [-5.77, 4.33, 18.104], [-3.003, 5.321, 18.114], [-1.605, 1.388, 18.144], [-5.062, 6.821, 19.388], [-0.947, 3.85, 19.498], [-7.828, 5.824, 19.384], [-2.264, 7.786, 19.494], [-3.7, 2.87, 19.452], [1.874, 4.818, 19.525], [-5.739, 4.36, 20.918], [-1.634, 1.368, 20.799], [-4.308, 9.319, 20.793], [-3.011, 5.346, 20.812], [-0.198, 6.249, 20.856], [1.168, 2.338, 20.756]]}}], "notes_on_the_results": {"notes": ["in cells 1, 2, 3 and 4 the two interfaces together are rich in the semiconductor's anions, as the search could choose among a face's endings and add atoms; a real contact with fewer to draw on could have another barrier", "the chemical potentials given are in the middle of the range that the two crystals allow; the search could add or remove atoms at those, as if from a reservoir, and the interface energy includes what that gained; had the two crystals been their only source, with pure elements left over, the same cells would give about 0.7 J/m², or less if those elements reacted in turn", "at electron barriers under 0.09 eV the Fermi level is inside r²SCAN's own conduction band, whose electrons may hold the barrier up", "in all of its cells the two crystals have mixed, so the interface isn't abrupt: the barrier there is that of the mixed layer found, and not of the contact's own crystal and face, and the interface energy includes the heat of that reaction, as far as this thin cell and short search let it go"]}, "run_times": ["structure search with the learned potential PET-MAD, 8 runs (88 to 195 atoms): 403 to 1,421 s each on 16 vCPUs (AMD EPYC, Intel Xeon).", "r²SCAN relaxation in our DFT code, 4 runs (88 to 133 atoms): 40 to 96 s each on 16 vCPUs (AMD EPYC, Intel Xeon).", "r²SCAN single point in our DFT code (88 atoms): 240 s on 16 vCPUs (Intel Xeon).", "r²SCAN single point in our DFT code, 3 runs (89 to 133 atoms): 43 to 157 s each on 16 vCPUs (AMD EPYC, Intel Xeon)."]}